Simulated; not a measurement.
{"formula": "SiC", "space_group": "R3m", "property": "Seebeck coefficient against doping and temperature", "of": {"carriers": "holes"}, "method": {"name": "Boltzmann equation at a constant relaxation time, on r²SCAN's bands with spin–orbit coupling", "program": "The DFT code and BoltzTraP2 26.3.1", "known_error": "In our only tests with gaps over 1 eV in r²SCAN, on three oxides and TiCoSb, whose gaps reach 2.2 eV, it fell short of all 14 measured coefficients, typically by a third. Our checks add no k-points between the lines that a note describes, so a value can occasionally be off by several times what they show, above all where many bands cross near an edge, as in a supercell."}, "notes": ["Each mass is that of one parabolic band with as many holes and the same conductivity or Seebeck coefficient.", "The values without an axis are for grains of all orientations side by side.", "While one sign of carrier conducts, the coefficient depends on how the relaxation time changes with energy, and not on its length. The second set of values has scattering in proportion to the density of states, which in doped crystals missed measurements by more, nearly always falling short, and sometimes had the wrong sign.", "The highest power factor is sought among the dopings of 10¹⁷ to 10²¹ per cm³ that give the coefficient the carriers' own sign, and leave the Fermi level within 0.5 eV of the gap.", "Doping only moves the Fermi level in the static crystal's bands, which is crude at 10²¹ per cm³. Phonon drag and polarons are left out, and whether the crystal can be so doped or so heated isn't calculated.", "The remaining notes are on the crystal's structure and ground state.", "The gap in r²SCAN is typically 20 to 30% too narrow, by our tests."], "values": {"net_doping_per_cm3": [1e+18, 1e+19, 1e+20, 1e+21], "seebeck_coefficient_microvolt_per_K": {"300 K": [604, 406, 213, 69], "600 K": [691, 493, 297, 121], "900 K": [741, 543, 346, 159]}, "seebeck_coefficient_with_scattering_by_density_of_states_microvolt_per_K": {"300 K": [552, 355, 166, 49], "600 K": [640, 442, 249, 89], "900 K": [693, 495, 299, 122]}, "seebeck_coefficient_by_axis_microvolt_per_K": {"a": {"300 K": [598, 400, 208, 68], "600 K": [689, 491, 295, 122], "900 K": [742, 544, 347, 162]}, "c": {"300 K": [null, null, null, null], "600 K": [null, null, null, null], "900 K": [null, null, null, null]}}, "conductivity_over_relaxation_time_1e18_per_ohm_m_s": {"300 K": [0.017, 0.17, 1.7, null], "600 K": [null, null, null, null], "900 K": [null, null, null, null]}, "conductivity_over_relaxation_time_by_axis_1e18_per_ohm_m_s": {"a": {"300 K": [0.021, 0.22, 2.2, 23], "600 K": [0.022, 0.22, 2.3, 23], "900 K": [0.023, 0.23, 2.3, 23]}, "c": {"300 K": [null, null, null, null], "600 K": [null, null, null, null], "900 K": [null, null, null, null]}}, "fermi_level_below_the_valence_band_top_eV": {"300 K": [-0.11, -0.05, 0.02, 0.16], "600 K": [-0.28, -0.16, -0.03, 0.15], "900 K": [-0.47, -0.29, -0.1, 0.13]}, "conductivity_mass_in_electron_masses": {"300 K": [1.7, 1.7, 1.6, null], "600 K": [null, null, null, null], "900 K": [null, null, null, null]}, "seebeck_mass_in_electron_masses": {"300 K": [2.3, 2.3, 2.3, 2.4], "600 K": [2.3, 2.3, 2.3, 2.3], "900 K": [2.3, 2.3, 2.3, 2.2]}, "highest_power_factor_over_relaxation_time_1e10_W_per_m_K2_s": {"300 K": null, "600 K": null, "900 K": null}, "doping_at_that_power_factor_per_cm3": {"300 K": null, "600 K": null, "900 K": null}, "seebeck_coefficient_at_that_power_factor_microvolt_per_K": {"300 K": null, "600 K": null, "900 K": null}, "gap_of_these_bands_eV": 2.4}, "structure": {"cell": {"a": 3.078, "c": 128.457}, "sites": [["Si", "3a", 0, 0, 0], ["Si", "3a", 0, 0, 0.0392], ["Si", "3a", 0, 0, 0.0784], ["Si", "3a", 0, 0, 0.1177], ["Si", "3a", 0, 0, 0.1569], ["Si", "3a", 0, 0, 0.1961], ["Si", "3a", 0, 0, 0.2353], ["Si", "3a", 0, 0, 0.2745], ["Si", "3a", 0, 0, 0.3138], ["Si", "3a", 0, 0, 0.3922], ["Si", "3a", 0, 0, 0.4706], ["Si", "3a", 0, 0, 0.549], ["Si", "3a", 0, 0, 0.6275], ["Si", "3a", 0, 0, 0.6863], ["Si", "3a", 0, 0, 0.7647], ["Si", "3a", 0, 0, 0.8432], ["Si", "3a", 0, 0, 0.9216], ["C", "3a", 0, 0, 0.0147], ["C", "3a", 0, 0, 0.0539], ["C", "3a", 0, 0, 0.0931], ["C", "3a", 0, 0, 0.1324], ["C", "3a", 0, 0, 0.1716], ["C", "3a", 0, 0, 0.2108], ["C", "3a", 0, 0, 0.25], ["C", "3a", 0, 0, 0.2892], ["C", "3a", 0, 0, 0.3285], ["C", "3a", 0, 0, 0.4069], ["C", "3a", 0, 0, 0.4854], ["C", "3a", 0, 0, 0.5638], ["C", "3a", 0, 0, 0.6422], ["C", "3a", 0, 0, 0.701], ["C", "3a", 0, 0, 0.7795], ["C", "3a", 0, 0, 0.8579], ["C", "3a", 0, 0, 0.9363]], "relaxed_in": "r²SCAN", "starting_structure": "a measured one from the Crystallography Open Database"}, "ground_state": {"method": "r²SCAN", "program": "dft", "energy_above_hull_meV_per_atom": 0, "magnetic_order": "none"}, "notes_on_the_results": {"notes": ["The bands have a gap of 2.40 eV, against a gap of 2.41 eV without spin–orbit coupling.", "The sums count the calculated bands' states within 1.2 eV of the band edges, with BoltzTraP2's limit on the Fermi function's argument (fd._FD_XMAX) set to 60. For the second set, our script finds the mean squared velocity at each energy in bins of 0.005 meV, on up to eight randomly shifted k-meshes.", "BoltzTraP2 interpolated the bands from 416 k-points that symmetry leaves distinct, and misses further points near the edges by about 3 meV. The crystal's lattice planes lie up to 42.8 Å apart, so each k-point near a band edge was put on a line of 16 across the zone, at right angles to those planes. As a check, the sums were repeated with lines of half as many, and with a Fourier series that is smoother from one line to the next, each time with other random shifts. That changes the given tables of Seebeck coefficients and conductivities by 5% or less, with a coefficient's size taken as at least 86 μV/K and at most 500. Any that it changes by over 5%, or doesn't give, is null, as is an axis's coefficient wherever its conductivity is. So is any mass or power factor that rests on one, or itself changes by over 10%, or whose best doping isn't settled."]}, "run_times": {"this_property": ["r²SCAN+SOC single point with band energies, 3 runs (34 atoms, 64 k-points): from 22 s (bands at 21 k-points) to 51 s (bands at 66 k-points) on 16 vCPUs (AMD EPYC), summing to 97 s.", "r²SCAN+SOC single point with band energies, 2 runs (34 atoms, 64 k-points): 1.9 min (bands at 174 k-points) and 2.6 min (bands at 175 k-points) on 16 vCPUs (Intel Xeon).", "BoltzTraP2, band interpolation and Boltzmann transport (34 atoms, 82 bands, 416 irreducible k-points): 21 min on 16 vCPUs (Intel Xeon).", "BoltzTraP2, band interpolation and Boltzmann transport, 2 runs (34 atoms, 82 bands): 1.9 min (216 irreducible k-points) and 8.2 min (416 irreducible k-points) on 4 vCPUs (AMD EPYC).", "Together these used 8.0 vCPU-hours."]}}